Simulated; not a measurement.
{"formula": "K3Sc2TiTe6", "space_group": "C2/m", "property": "effective masses", "method": {"name": "r²SCAN+rVV10 without spin–orbit coupling or phonons, as the bare bands' conductivity masses, averaged over each edge's carriers at 300 K", "program": "The DFT code and BoltzTraP2 26.3.1", "known_error": "We have no test on magnets or on bands as narrow as its holes', whose masses depend strongly on the functional, and whose real carriers often hop as small polarons."}, "notes": ["A carrier's mass is the harmonic mean over directions.", "The distance to the next band is the least at one k-point, among the states within 0.1 eV of the edge.", "The masses are averaged over magnetic domains.", "Spin–orbit coupling on its heavy atoms can change the masses markedly.", "The moments are held in their order, which a real crystal may have lost at 300 K. Another order, even of nearly the same energy, can halve or double a heavy mass.", "The remaining notes are on the crystal's structure and ground state.", "Without a U, the gap in r²SCAN+rVV10 of a compound with moments on an open d shell can be several times too narrow.", "r²SCAN+rVV10 can choose the wrong magnetic order, or give one to a crystal that really has none."], "caution": "Some of these results are doubtful; see the notes after them.", "values": {"electron_mass_mₑ": 2.7, "electron_masses_by_direction_mₑ": {"at 4° from a": 2.3, "along b": 2.5, "at 4° from the normal to the ab plane": 4.0}, "electron_density_of_states_mass_mₑ": 2.8, "effective_density_of_conduction_states_at_300_K_per_cm3": 1.2e+20, "distance_to_the_next_conduction_band_of_its_spin_eV": 0.01, "hole_mass_mₑ": 6.3, "hole_masses_by_direction_mₑ": {"along b": 4.0, "at 3° from a": 5.4, "at 3° from the normal to the ab plane": 24}, "hole_density_of_states_mass_mₑ": 5.5, "effective_density_of_valence_states_at_300_K_per_cm3": 3.2e+20, "distance_to_the_next_valence_band_of_its_spin_eV": 0.11}, "structure": {"cell": {"a": 7.338, "b": 12.73, "c": 8.424, "beta": 106.86}, "sites": [["K", "2a", 0, 0, 0], ["K", "4g", 0, 0.3313, 0], ["Sc", "4h", 0, 0.167, 0.5], ["Ti", "2d", 0, 0.5, 0.5], ["Te", "4i", 0.2396, 0, 0.6982], ["Te", "8j", 0.2299, 0.3366, 0.6984]], "relaxed_in": "r²SCAN+rVV10", "starting_structure": "a calculated one from the Alexandria database"}, "ground_state": {"method": "r²SCAN+rVV10", "program": "dft", "energy_above_hull_meV_per_atom": 9, "magnetic_order": "antiferromagnetic", "kind_of_order_is_decided_in_this_method": false}, "notes_on_the_results": {"notes": ["The gap of these bands, 0.59 eV, is well under HSE06's, 1.37, but HSE06 can overstate the gaps of such compounds, so either may be the nearer.", "The real crystal may be a metal, without these band edges.", "The magnetic cell is twice as large as the crystal's primitive cell. That folds the bands, so the next band can be the same one, brought from another wavevector.", "The remaining notes are on the crystal's structure and ground state.", "In its magnetic order, a distortion shifts atoms by up to 0.02 Å, which is averaged out in the structure that is given."]}, "run_times": {"this_property": ["r²SCAN+rVV10 single point with band energies, 6 runs (24 atoms, 72 k-points, spin-polarised): from 2.1 min (bands at 1 k-point) to 9.2 min (bands at 320 k-points) on 16 vCPUs (Intel Xeon), summing to 35 min.", "BoltzTraP2, band interpolation and Boltzmann transport (24 atoms, 14 bands, 558 irreducible k-points): 4 s on 4 vCPUs (AMD EPYC).", "Together these used 9.3 vCPU-hours."]}}